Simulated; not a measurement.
{"formula": "RbPaO3", "space_group": "Pm-3m", "property": "electric field gradients and quadrupole couplings", "method": {"name": "r²SCAN", "program": "dft", "known_error": "In our tests on 74 crystals, 83 quadrupole couplings of various elements lay typically 10% from the measured ones, and within 25% four times in five, though small ones can be far off."}, "notes": ["The gradients are for atoms at rest. Vzz is the tensor's principal value of largest size. A coupling is the size of eQVzz/h, for the isotope's tabulated quadrupole moment Q (Stone, IAEA, INDC(NDS)-0833, 2021).", "Spin–orbit coupling is left out, which can move the gradients at and beside Pa. In our tests it moved some heavy elements' by next to nothing, and Bi's in Bi₂Se₃ by over half.", "The remaining notes are on the crystal's structure and ground state.", "Few compounds of Pa have been made, so a missing competing phase is likelier than usual.", "Where empty 5f levels set the gap, that in r²SCAN can be far narrower than a hybrid functional's, and we haven't tested it against measurement.", "With spin–orbit coupling a gap in r²SCAN is usually too narrow, so it needn't be nearer the real one than the gap without."], "values": {"sites": {"Rb": {"Vzz_1e21_V_per_m2": 0.0}, "Pa": {"Vzz_1e21_V_per_m2": 0.0}, "O": {"Vzz_1e21_V_per_m2": 0.41, "asymmetry": 0.0, "Vzz_axis": "along ⟨100⟩ (towards a neighbouring Pa)", "isotope": "17O", "quadrupole_coupling_size_MHz": 0.252, "highest_NQR_line_MHz": 0.075}}}, "structure": {"cell": {"a": 4.382}, "sites": [["Rb", "1a", 0, 0, 0], ["Pa", "1b", 0.5, 0.5, 0.5], ["O", "3c", 0, 0.5, 0.5]], "relaxed_in": "r²SCAN", "starting_structure": "a calculated one from the Materials Project"}, "ground_state": {"method": "r²SCAN", "program": "dft", "energy_above_hull_meV_per_atom": 0, "magnetic_order": "none"}, "notes_on_the_results": {"notes": ["Among the atoms of O, Vzz lies along 3 different directions.", "By Löwdin's projections, O's p orbital along the axis of Vzz holds 1.56 electrons, and the two across it 1.65 each on average. These counts move charge from anions to cations, so they compare only between sites with like neighbours, and to about 0.03 electron. In our tests an imbalance of under 0.2 electron followed the gradient poorly."]}, "run_times": {"this_property": ["r²SCAN single point with electric field gradients (5 atoms, 500 k-points): 5 s on 4 vCPUs (AMD EPYC).", "r²SCAN single point (5 atoms, 500 k-points): 3 s on 4 vCPUs (AMD EPYC).", "Together these used 32 vCPU-seconds."]}}